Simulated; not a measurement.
{"formula": "Sr2AlTiS5", "space_group": "Cmc2_1", "property": "effective masses", "method": {"name": "r²SCAN without spin–orbit coupling or phonons, as the bare bands' conductivity masses, averaged over each edge's carriers at 300 K", "program": "The DFT code and BoltzTraP2 26.3.1"}, "notes": ["A carrier's mass is the harmonic mean over directions.", "The distance to the next band is the least at one k-point, among the states within 0.1 eV of the edge.", "The moments are held in their order, which a real crystal may have lost at 300 K. Another order, even of nearly the same energy, can halve or double a heavy mass.", "Values are capped at 50 mₑ. A heavier mass is only rough, and the interpolation's noise can make it far too light.", "Coordinates of k are in the reciprocal axes of the conventional cell.", "The remaining notes are on the crystal's structure and ground state.", "r²SCAN can choose the wrong magnetic order, or give one to a crystal that really has none."], "caution": "Some of these results are doubtful; see the notes after them.", "values": {"electron_mass_mₑ": 21, "electron_masses_by_direction_mₑ": {"along a": 7.7, "along c": "over 50", "along b": "over 50"}, "electron_density_of_states_mass_mₑ": 11, "effective_density_of_conduction_states_at_300_K_per_cm3": 9.3e+20, "conduction_bottom_at": "zone-boundary point k = (0.5, 0.5, 0.5)", "distance_to_the_next_conduction_band_of_its_spin_eV": 0.21, "hole_mass_mₑ": 14, "hole_masses_by_direction_mₑ": {"along a": 4.8, "along c": "over 50", "along b": "over 50"}, "hole_density_of_states_mass_mₑ": 15, "effective_density_of_valence_states_at_300_K_per_cm3": 1.5e+21, "valence_top_at": "near k = (0.37, 0.02, 0.05)", "distance_to_the_next_valence_band_of_its_spin_eV": 1.72}, "structure": {"cell": {"a": 3.864, "b": 17.115, "c": 12.154}, "sites": [["Sr", "4a", 0, 0.1187, 0], ["Sr", "4a", 0, 0.1325, 0.3742], ["Al", "4a", 0, 0.4366, 0.249], ["Ti", "4a", 0, 0.2134, 0.6607], ["S", "4a", 0, 0.0535, 0.6474], ["S", "4a", 0, 0.2923, 0.0311], ["S", "4a", 0, 0.3104, 0.3056], ["S", "4a", 0, 0.35, 0.6819], ["S", "4a", 0, 0.5003, 0.4059]], "relaxed_in": "r²SCAN", "starting_structure": "a calculated one from the Alexandria database"}, "ground_state": {"method": "r²SCAN", "program": "dft", "energy_above_hull_meV_per_atom": 40, "magnetic_order": "antiferromagnetic"}, "notes_on_the_results": {"notes": ["Electrons, whose edge lies at the zone-boundary point k = (0.5, 0.5, 0.5): 7.65 mₑ along a, 120 along c and 480 along b, with a harmonic mean of 21.2. Their density-of-states mass, with all bands and valleys, is 11.1 mₑ. At the edge's own wavevector, the next band of its spin lies 0.23 eV higher. Among the states within 0.1 eV of the edge, that vertical distance falls to about 0.21 eV.", "Holes, whose edge lies at a point near k = (0.37, 0.02, 0.05): 4.81 mₑ along a, 780 along c and 2100 along b, with a harmonic mean of 14.3. Their density-of-states mass, with all bands and valleys, is 15.4 mₑ. At the edge's own wavevector, the next band of its spin lies 2.03 eV lower. Among the states within 0.1 eV of the edge, that vertical distance falls to about 1.72 eV.", "HSE06 puts the valence top near k = (0.3, 0.5, 0.5), so the holes' masses may differ from these.", "The gap of these bands, 0.68 eV, is well under HSE06's, 2.40, but HSE06 can overstate the gaps of such compounds, so either may be the nearer.", "The remaining notes are on the crystal's structure and ground state.", "Without a U, the gap in r²SCAN of a compound with moments on an open d shell can be several times too narrow."], "on_the_method": {"known_error": "We have no test on magnets or on bands as narrow as its electrons' and holes', whose masses depend strongly on the functional, and whose real carriers often hop as small polarons."}}, "run_times": {"this_property": ["r²SCAN single point with band energies, 5 runs (18 atoms, 144 k-points, spin-polarised): from 37 s (bands at 2 k-points) to 1.7 min (bands at 320 k-points) on 16 vCPUs (AMD EPYC), summing to 5.8 min.", "BoltzTraP2, band interpolation and Boltzmann transport (18 atoms, 8 bands, 154 irreducible k-points): 3 s on 4 vCPUs (AMD EPYC).", "Together these used 93 vCPU-minutes."]}}